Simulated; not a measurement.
{"formula": "YAs", "space_group": "Fm-3m", "property": "shifts of the vibrations at Γ with pressure", "method": {"name": "harmonic modes at Γ, from force constants by perturbation theory in r²SCAN, in cells with 2% less and more volume, with the shape and atoms relaxed", "program": "The DFT code, with our own scripts for the modes and their slopes", "known_error": "In our only test on a metal, Sb, the slope was nearly twice the measured one, while in 14 insulators without moments, half of 62 measured slopes, all under 10 cm⁻¹ per GPa, were met within 0.4."}, "notes": ["A Grüneisen parameter is −d ln ν/d ln V, and a slope is that times the frequency over the bulk modulus, both at zero pressure and 0 K.", "In our tests on 20 non-magnetic metals in r²SCAN, 1.5 times the k-points along each axis changed the highest line's Grüneisen parameter by 3% or less in 18, and by 10 and 14% in the other two.", "In our tests, two codes' Grüneisen parameters differed by up to 0.15 for lines above 170 cm⁻¹, and mostly by up to 0.4 for those from 90 to 150, and none under 90 was compared.", "The k-points can move a metal's low modes far: in our tests a denser mesh raised one by half in one metal, and made a large imaginary one real in another."], "caution": "Some of these results are doubtful; see the notes after them.", "values": {"highest_mode_slope_cm-1_per_GPa": 4.7, "highest_mode_gruneisen_parameter": 2.18, "least_gruneisen_parameter_of_modes_from_50_cm-1": 2.18, "modes": [{"frequency_cm-1": 176, "symmetry": "T1u", "allowed_in": "infrared", "gruneisen_parameter": 2.18, "slope_cm-1_per_GPa": 4.7, "kinetic_energy_and_motion": "As 54%, Y 46%"}], "bulk_modulus_GPa": 81}, "structure": {"cell": {"a": 5.825}, "sites": [["Y", "4a", 0, 0, 0], ["As", "4b", 0.5, 0.5, 0.5]], "relaxed_in": "r²SCAN", "starting_structure": "a measured one from the Crystallography Open Database"}, "ground_state": {"method": "r²SCAN", "program": "dft", "energy_above_hull_meV_per_atom": 0, "magnetic_order": "none"}, "notes_on_the_results": {"notes": ["If it's really a metal, free electrons largely hide the infrared lines.", "A separate calculation of its harmonic spectrum, by frozen waves, found no imaginary mode at its own wavevectors."]}, "run_times": {"this_property": ["r²SCAN relaxation in a fixed cell, 3 runs (2 atoms, 16×16×16 k-mesh, 1 step): 6 s each on 4 vCPUs (AMD EPYC), summing to 18 s.", "r²SCAN DFPT Γ-point phonons with their ground state, 3 runs (2 atoms, 16×16×16 k-mesh): 24 to 36 s each on 16 vCPUs (AMD EPYC), summing to 94 s.", "Together these used 26 vCPU-minutes."]}}